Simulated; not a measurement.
{"formula": "BaCu4Ga2", "space_group": "I4/mcm", "property": "orbital make-up of the electronic states", "method": {"name": "r²SCAN, with Löwdin's projections of the states", "program": "our DFT code", "known_error": "In our tests on 61 crystals, our DFT code and VASP agreed within 0.05 eV on a centre and 1 point on a share nine times in ten, but another choice of orbitals often changes a share by 10 to 60% of itself, and typically moves a centre by 0.1 eV, or by 0.3 for an early metal's d and 0.7 for a metal's p."}, "notes": ["Our DFT code projects the states on free atoms' orbitals, made orthogonal by Löwdin's method, and our own script averages over energy, so counts and shares are approximate.", "A shell's centre is the mean energy of the middle 80% of its filled states, over all its element's atoms, and its marks are the means around their 10% and 90% points. Its count includes its share of the bonds, so a formally empty shell has one too.", "Energies are from the Fermi level, and states are counted down to −12 eV, or −17 for Ba 5p, Ga 4s and Ga 4p. A shell may have gaps between its marks, so its centre is a mean and needn't be a level. Weight in a distant band can pull a mark far out, and the centre too.", "Densities of states are of both spins, and are converged to about 5%, except beside narrow peaks and in dips. Those at the Fermi level are averaged over about 0.1 eV, so beside a steep edge they take in its tail.", "The rest of the states lies in shells that aren't named, such as most elements' outer s, or in no orbital, as between the atoms. Most metals' empty p shells aren't projected on, so their neighbours' counts and shares take in part of that weight.", "The empty d shell of Ba is projected on for the shares, and not for the counts.", "The d shell of Ba is wide enough to take in part of the neighbours' states, so its weight at the Fermi level can be too high.", "These states are calculated without spin–orbit coupling, which would split Ba 5p."], "values": {"filled_shells": {"Ba 5p": {"electrons_per_atom": 5.9, "centre_eV": -13.59, "lower_mark_eV": -14.1, "upper_mark_eV": -12.1}, "Cu 3d": {"electrons_per_atom": 9.7, "centre_eV": -3.13, "lower_mark_eV": -4.1, "upper_mark_eV": -2.2}, "Ga 4s": {"electrons_per_atom": 1.5, "centre_eV": -6.43, "lower_mark_eV": -8.6, "upper_mark_eV": -1.7}, "Ga 4p": {"electrons_per_atom": 2.9, "centre_eV": -2.68, "lower_mark_eV": -6.2, "upper_mark_eV": -0.3}}, "states_at_the_fermi_level_per_eV_per_atom": 0.49, "mean_states_per_eV_per_atom_in_ranges_from_the_fermi_level": {"−1.5 to 0 eV": 0.45, "−0.3 to 0 eV": 0.49, "0 to 0.3 eV": 0.43, "0 to 1.5 eV": 0.32}, "shares_at_the_fermi_level_percent": {"Ga 4p": 46, "Ba 5d": 20, "Cu 3d": 18, "Ga 4s": 3, "the rest": 14}, "states_at_the_fermi_level_per_eV_per_atom_of_its_element": {"Ba 5d": 0.67, "Cu 3d": 0.15, "Ga 4s": 0.054, "Ga 4p": 0.78}}, "structure": {"cell": {"a": 8.01, "c": 7.446}, "sites": [["Ba", "4a", 0, 0, 0.25], ["Cu", "16l", 0.1352, 0.6352, 0.1614], ["Ga", "8h", 0.3423, 0.8423, 0]], "relaxed_in": "r²SCAN", "starting_structure": "a calculated one from the Alexandria database"}, "ground_state": {"method": "r²SCAN", "program": "our DFT code", "energy_above_hull_meV_per_atom": 73, "magnetic_order": "none"}, "notes_on_the_results": {"notes": ["Within 1.5 eV of the Fermi level the density of states, per eV and atom and averaged over about 0.1 eV, is highest (0.57) at −1.35 eV. Within 1.5 eV of the Fermi level it is lowest (0.19) at +1.00 eV."]}, "run_times": {"this_property": ["Our DFT code, r²SCAN single point with density of states, 2 runs (14 atoms, 7×7×7 k-mesh, 12×12×12 k-mesh for the density of states): 25 to 31 s each on 16 vCPUs (AMD EPYC).", "Of these, the runs added for the analysis of the shells (methods run: r²SCAN) used 8.3 vCPU-minutes.", "Of these, the runs added for the analysis of the Fermi level (methods run: r²SCAN) used 6.7 vCPU-minutes.", "A calculation may also rest on runs that weren't added for it."]}}